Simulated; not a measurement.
{"formula": "C24H30Ho2O18P6", "space_group": "P-1", "property": "electric field gradients and quadrupole couplings", "method": {"name": "r²SCAN+rVV10", "program": "our DFT code", "known_error": "In our tests on 74 crystals, 83 quadrupole couplings of various elements lay typically 10% from the measured ones, and within 25% four times in five, though small ones can be far off."}, "notes": ["The gradients are for atoms at rest. Vzz is the tensor's principal value of largest size. A coupling is the size of eQVzz/h, for the isotope's tabulated quadrupole moment Q (Stone, IAEA, INDC(NDS)-0833, 2021). A site's number counts its element's sites in the structure's order.", "Our tests had no ²H. Where water or a CH₃, NH₃ or NH₄ group turns, a measured coupling is an average, and can be far smaller.", "Any hyperfine field from the 4f moments of Ho is left out.", "The remaining notes are on the crystal's structure and ground state.", "Ho is calculated as trivalent, with its 4f electrons held in the core, so their moment and levels are left out. Its PAW file is pslibrary's, regenerated with an added f projector that was set by agreement with VASP.", "The gap in r²SCAN+rVV10 is usually too narrow, but the 4f levels that are left out, above all Pr's and Tb's, can really lie inside a wide gap, and make the real one narrower still."], "caution": "Some of these results are doubtful; see the notes after them.", "structure": {"cell": {"a": 8.88, "b": 9.276, "c": 12.012, "alpha": 67.93, "beta": 70.11, "gamma": 65.03}, "sites": [["Ho", "2i", 0.1601, 0.1994, 0.0061], ["H", "2i", 0.0364, 0.7506, 0.4955], ["H", "2i", 0.1015, 0.9355, 0.781], ["H", "2i", 0.0885, 0.8644, 0.6084], ["H", "2i", 0.1269, 0.3937, 0.316], ["H", "2i", 0.1696, 0.5385, 0.6972], ["H", "2i", 0.1821, 0.0794, 0.4355], ["H", "2i", 0.2465, 0.7406, 0.3051], ["H", "2i", 0.2926, 0.592, 0.2285], ["H", "2i", 0.3042, 0.2518, 0.6014], ["H", "2i", 0.3306, 0.8383, 0.9969], ["H", "2i", 0.3833, 0.4271, 0.7068], ["H", "2i", 0.3693, 0.956, 0.7034], ["H", "2i", 0.4153, 0.6584, 0.8953], ["H", "2i", 0.3983, 0.47, 0.4334], ["H", "2i", 0.42, 0.1842, 0.3158], ["C", "2i", 0.0195, 0.6405, 0.4979], ["C", "2i", 0.0718, 0.4407, 0.3966], ["C", "2i", 0.0929, 0.5831, 0.3932], ["C", "2i", 0.1899, 0.6753, 0.2804], ["C", "2i", 0.2214, 0.8369, 0.561], ["C", "2i", 0.2844, 0.5485, 0.704], ["C", "2i", 0.2736, 0.9585, 0.4646], ["C", "2i", 0.3387, 0.6806, 0.5989], ["C", "2i", 0.4379, 0.2268, 0.5567], ["C", "2i", 0.4442, 0.9289, 0.4051], ["C", "2i", 0.5008, 0.9381, 0.698], ["C", "2i", 0.5092, 0.6509, 0.5387], ["P", "2i", 0.056, 0.8292, 0.1767], ["P", "2i", 0.2397, 0.5809, 0.8518], ["P", "2i", 0.4871, 0.0647, 0.1548], ["O", "2i", 0.0171, 0.2557, 0.8662], ["O", "2i", 0.0891, 0.0547, 0.7444], ["O", "2i", 0.0993, 0.7474, 0.8596], ["O", "2i", 0.157, 0.9326, 0.0729], ["O", "2i", 0.1911, 0.4386, 0.9494], ["O", "2i", 0.3029, 0.1143, 0.1522], ["O", "2i", 0.3959, 0.0951, 0.8781], ["O", "2i", 0.4137, 0.5796, 0.8586], ["O", "2i", 0.4405, 0.7915, 0.9403]], "relaxed_in": "r²SCAN+rVV10", "starting_structure": "a measured one from the Crystallography Open Database"}, "values": {"sites": {"Ho": {"Vzz_1e21_V_per_m2": null}, "H1": {"Vzz_1e21_V_per_m2": 2.89, "asymmetry": 0.08, "isotope": "2H", "quadrupole_coupling_size_MHz": 0.2, "highest_NQR_line_MHz": 0.154}, "H2": {"Vzz_1e21_V_per_m2": 2.87, "asymmetry": 0.13, "isotope": "2H", "quadrupole_coupling_size_MHz": 0.198, "highest_NQR_line_MHz": 0.155}, "H3": {"Vzz_1e21_V_per_m2": 2.85, "asymmetry": 0.05, "isotope": "2H", "quadrupole_coupling_size_MHz": 0.197, "highest_NQR_line_MHz": 0.151}, "H4": {"Vzz_1e21_V_per_m2": 2.83, "asymmetry": 0.07, "isotope": "2H", "quadrupole_coupling_size_MHz": 0.195, "highest_NQR_line_MHz": 0.15}, "H5": {"Vzz_1e21_V_per_m2": 2.71, "asymmetry": 0.03, "isotope": "2H", "quadrupole_coupling_size_MHz": 0.188, "highest_NQR_line_MHz": 0.142}, "H6": {"Vzz_1e21_V_per_m2": 2.95, "asymmetry": 0.08, "isotope": "2H", "quadrupole_coupling_size_MHz": 0.204, "highest_NQR_line_MHz": 0.157}, "H7": {"Vzz_1e21_V_per_m2": 2.69, "asymmetry": 0.03, "isotope": "2H", "quadrupole_coupling_size_MHz": 0.186, "highest_NQR_line_MHz": 0.141}, "H8": {"Vzz_1e21_V_per_m2": 2.66, "asymmetry": 0.03, "isotope": "2H", "quadrupole_coupling_size_MHz": 0.184, "highest_NQR_line_MHz": 0.139}, "H9": {"Vzz_1e21_V_per_m2": 2.84, "asymmetry": 0.07, "isotope": "2H", "quadrupole_coupling_size_MHz": 0.196, "highest_NQR_line_MHz": 0.15}, "H10": {"Vzz_1e21_V_per_m2": 2.5, "asymmetry": 0.18, "isotope": "2H", "quadrupole_coupling_size_MHz": 0.173, "highest_NQR_line_MHz": 0.137}, "H11": {"Vzz_1e21_V_per_m2": 2.7, "asymmetry": 0.04, "isotope": "2H", "quadrupole_coupling_size_MHz": 0.187, "highest_NQR_line_MHz": 0.142}, "H12": {"Vzz_1e21_V_per_m2": 2.72, "asymmetry": 0.04, "isotope": "2H", "quadrupole_coupling_size_MHz": 0.188, "highest_NQR_line_MHz": 0.143}, "H13": {"Vzz_1e21_V_per_m2": 3.0, "asymmetry": 0.09, "isotope": "2H", "quadrupole_coupling_size_MHz": 0.208, "highest_NQR_line_MHz": 0.161}, "H14": {"Vzz_1e21_V_per_m2": 2.91, "asymmetry": 0.07, "isotope": "2H", "quadrupole_coupling_size_MHz": 0.201, "highest_NQR_line_MHz": 0.154}, "H15": {"Vzz_1e21_V_per_m2": 2.74, "asymmetry": 0.04, "isotope": "2H", "quadrupole_coupling_size_MHz": 0.19, "highest_NQR_line_MHz": 0.144}, "C1": {"Vzz_1e21_V_per_m2": 2.77, "asymmetry": 0.11}, "C2": {"Vzz_1e21_V_per_m2": 2.65, "asymmetry": 0.22}, "C3": {"Vzz_1e21_V_per_m2": 2.44, "asymmetry": 0.68}, "C4": {"Vzz_1e21_V_per_m2": -0.59, "asymmetry": 0.89}, "C5": {"Vzz_1e21_V_per_m2": 2.59, "asymmetry": 0.26}, "C6": {"Vzz_1e21_V_per_m2": 0.49, "asymmetry": 1.0}, "C7": {"Vzz_1e21_V_per_m2": 2.7, "asymmetry": 0.19}, "C8": {"Vzz_1e21_V_per_m2": 2.39, "asymmetry": 0.66}, "C9": {"Vzz_1e21_V_per_m2": 2.83, "asymmetry": 0.13}, "C10": {"Vzz_1e21_V_per_m2": 2.59, "asymmetry": 0.6}, "C11": {"Vzz_1e21_V_per_m2": -0.73, "asymmetry": 0.42}, "C12": {"Vzz_1e21_V_per_m2": 2.8, "asymmetry": 0.17}, "P1": {"Vzz_1e21_V_per_m2": 3.99, "asymmetry": 0.58}, "P2": {"Vzz_1e21_V_per_m2": 3.58, "asymmetry": 0.76}, "P3": {"Vzz_1e21_V_per_m2": 5.4, "asymmetry": 0.33}, "O1": {"Vzz_1e21_V_per_m2": 7.85, "asymmetry": 0.07, "Vzz_axis": "towards a neighbouring P", "isotope": "17O", "quadrupole_coupling_size_MHz": 4.86, "highest_NQR_line_MHz": 1.46}, "O2": {"Vzz_1e21_V_per_m2": 12.0, "asymmetry": 0.7, "Vzz_axis": "at 31° to the line to its nearest atom, an H", "isotope": "17O", "quadrupole_coupling_size_MHz": 7.43, "highest_NQR_line_MHz": 2.07}, "O3": {"Vzz_1e21_V_per_m2": 8.45, "asymmetry": 0.16, "Vzz_axis": "towards a neighbouring P", "isotope": "17O", "quadrupole_coupling_size_MHz": 5.23, "highest_NQR_line_MHz": 1.56}, "O4": {"Vzz_1e21_V_per_m2": 8.29, "asymmetry": 0.41, "Vzz_axis": "towards a neighbouring P", "isotope": "17O", "quadrupole_coupling_size_MHz": 5.13, "highest_NQR_line_MHz": 1.49}, "O5": {"Vzz_1e21_V_per_m2": 8.02, "asymmetry": 0.11, "Vzz_axis": "towards a neighbouring P", "isotope": "17O", "quadrupole_coupling_size_MHz": 4.97, "highest_NQR_line_MHz": 1.49}, "O6": {"Vzz_1e21_V_per_m2": 7.94, "asymmetry": 0.07, "Vzz_axis": "towards a neighbouring P", "isotope": "17O", "quadrupole_coupling_size_MHz": 4.91, "highest_NQR_line_MHz": 1.47}, "O7": {"Vzz_1e21_V_per_m2": 8.16, "asymmetry": 0.1, "Vzz_axis": "towards a neighbouring P", "isotope": "17O", "quadrupole_coupling_size_MHz": 5.05, "highest_NQR_line_MHz": 1.51}, "O8": {"Vzz_1e21_V_per_m2": 12.3, "asymmetry": 0.7, "Vzz_axis": "at 29° to the line to its nearest atom, an H", "isotope": "17O", "quadrupole_coupling_size_MHz": 7.61, "highest_NQR_line_MHz": 2.12}, "O9": {"Vzz_1e21_V_per_m2": 10.7, "asymmetry": 0.9, "Vzz_axis": "at 35° to the line to its nearest atom, an H", "isotope": "17O", "quadrupole_coupling_size_MHz": 6.63, "highest_NQR_line_MHz": 1.78}}}, "ground_state": {"method": "r²SCAN+rVV10", "program": "our DFT code", "energy_above_hull_meV_per_atom": 85, "magnetic_order_without_4f_moments": "none"}, "notes_on_the_results": {"notes": ["In 10²¹ V/m², Vzz comes out as −7.62 (asymmetry 0.47) at Ho. That isn't given as a value, since the 4f electrons are frozen as a round shell, which leaves out their own gradient.", "By Löwdin's projections, O2's p orbital along the axis of Vzz holds 1.46 electrons, and the two across it 1.81 each on average; O8's p orbital along the axis of Vzz holds 1.46 electrons, and the two across it 1.81 each on average; O9's p orbital along the axis of Vzz holds 1.48 electrons, and the two across it 1.79 each on average. These counts move charge from anions to cations, so they compare only between sites with like neighbours, and to about 0.03 electron. In our tests such counts followed large changes of a gradient, but not always those of about 10%.", "Where the asymmetry is near 1, Vzz's sign and axis say little."]}, "run_times": {"this_property": ["Our DFT code, r²SCAN+rVV10 single point with electric field gradients (80 atoms, 60 k-points): 58 s on 16 vCPUs (AMD EPYC).", "Our DFT code, r²SCAN+rVV10 single point (80 atoms, 60 k-points): 84 s on 16 vCPUs (AMD EPYC).", "Together these used 38 vCPU-minutes."]}}